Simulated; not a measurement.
{"formula": "Ta4Nb2W3", "space_group": "P-3m1", "property": "electric field gradients and quadrupole couplings", "method": {"name": "r²SCAN", "program": "dft", "known_error": "In our tests on 74 crystals, 83 quadrupole couplings of various elements lay typically 10% from the measured ones, and within 25% four times in five, though small ones can be far off."}, "notes": ["The gradients are for atoms at rest. Vzz is the tensor's principal value of largest size. A coupling is the size of eQVzz/h, for the isotope's tabulated quadrupole moment Q (Stone, IAEA, INDC(NDS)-0833, 2021). A site's number counts its element's sites in the structure's order.", "Spin–orbit coupling is left out, which can move the gradients at and beside Ta and W. In our tests it moved some heavy elements' by next to nothing, and Bi's in Bi₂Se₃ by over half.", "We haven't compared a gradient at W1 and W2 with measurement, so the known error doesn't cover it."], "caution": "Some of these results are doubtful; see the notes after them.", "values": {"sites": {"Ta1": {"Vzz_1e21_V_per_m2": -0.64, "asymmetry": 0.0, "isotope": "181Ta", "quadrupole_coupling_size_MHz": 49.0, "highest_NQR_line_MHz": 10.5}, "Ta2": {"Vzz_1e21_V_per_m2": 1.66, "asymmetry": 0.0, "isotope": "181Ta", "quadrupole_coupling_size_MHz": 127, "highest_NQR_line_MHz": 27.3}, "Nb": {"Vzz_1e21_V_per_m2": -1.34, "asymmetry": 0.0, "Vzz_axis": "along c (along its bonds to Ta and W)", "isotope": "93Nb", "quadrupole_coupling_size_MHz": 10.4, "highest_NQR_line_MHz": 1.73}, "W1": {"Vzz_1e21_V_per_m2": -2.23, "asymmetry": 0.0}, "W2": {"Vzz_1e21_V_per_m2": 3.3, "asymmetry": 0.0}}}, "structure": {"cell": {"a": 4.61, "c": 8.391}, "sites": [["Ta", "2c", 0, 0, 0.3316], ["Ta", "2d", "1/3", "2/3", 0.112], ["Nb", "2d", "1/3", "2/3", 0.7743], ["W", "1a", 0, 0, 0], ["W", "2d", "1/3", "2/3", 0.4499]], "relaxed_in": "r²SCAN", "starting_structure": "a calculated one from the Alexandria database"}, "ground_state": {"method": "r²SCAN", "program": "dft", "energy_above_hull_meV_per_atom": 16, "magnetic_order": "none"}, "notes_on_the_results": {"notes": ["By Löwdin's projections, Nb's d orbitals hold 4.47 electrons, and dxy + dx²−y² − (dxz + dyz)/2 − dz² is −0.01, with z along the axis of Vzz. These counts move charge from anions to cations, so they compare only between sites with like neighbours, and to about 0.03 electron. A positive imbalance makes Vzz more positive, but uneven p orbitals, which aren't counted, often outweigh it.", "At Ta1, Ta2, W1 and W2, a coarser mesh of k-points may change the gradient by up to a quarter, or by 0.04 × 10²¹ V/m² where it is small."]}, "run_times": {"this_property": ["r²SCAN single point with electric field gradients, 2 runs (9 atoms): 9 s (1,536 k-points) and 14 s (3,087 k-points) on 16 vCPUs (AMD EPYC).", "r²SCAN single point (9 atoms, 726 k-points): 31 s on 4 vCPUs (AMD EPYC).", "Together these used 8.2 vCPU-minutes."]}}